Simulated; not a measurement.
{"formula": "ZrTi3N", "space_group": "Pm-3m", "property": "optical response and colour of a metal", "method": {"name": "r²SCAN", "program": "dft", "known_error": "In our tests on 21 metals, its reflectance near 633 nm missed the measured one by 4 percentage points in the median, but by 19 to 28 in copper, TiN and AuAl₂, and in an earlier test by 38 in VN."}, "notes": ["The spectrum is that of independent particles, without local fields or spin–orbit coupling. The free electrons' damping isn't calculated, but taken as 0.1 eV. The transitions between bands are smeared by 0.1 eV, and their lifetimes, which would smooth peaks and dips, are left out.", "A reflectance is a flat surface's at normal incidence, and the colour is that of its mirror reflection in daylight. They and ε are means over polarisations. The film is free-standing and has that mean ε, and the sunlight is AM1.5G. The sphere is far smaller than the wavelength, and a value for a range is a mean over photon energy. The dip is the lowest clear local minimum from 390 to 750 nm, and its place is only rough.", "The lowest plasmon is taken as the first energy at which ε₁ rises through zero with an ε₂ under 2, or under 5 if that zero is sharp. The strongest peak of energy loss can lie far higher. Over 8 eV ε₁ often grazes zero, so the plasmon can be many eV wide, and another zero could have counted. Its energy hasn't been tested against measurement."], "structure": {"cell": {"a": 4.239}, "sites": [["Zr", "1a", 0, 0, 0], ["Ti", "3c", 0, 0.5, 0.5], ["N", "1b", 0.5, 0.5, 0.5]], "relaxed_in": "r²SCAN", "starting_structure": "a calculated one from the Open Quantum Materials Database"}, "values": {"unscreened_plasma_energy_of_free_electrons_eV": 4.08, "lowest_plasmon_eV": 12.95, "interband_onset_eV": null, "reflectance_percent": {"450 nm": 59, "550 nm": 53, "633 nm": 54, "650 nm": 55}, "permittivity_at_633_nm": {"ε1": 2.1, "ε2": 23}, "dip_in_reflectance": {"wavelength_nm": 740, "reflectance_percent": 53}, "interband_ε2": {"0.5 eV": 52, "0.75 eV": 42, "1 eV": 39, "1.25 eV": 29, "1.5 eV": 23, "2 eV": 22, "3 eV": 17, "5 eV": 6.6}, "colour_CIELAB": {"L*": 78, "a*": 1, "b*": -3, "C*": 4}, "sunlight_absorbed_by_an_opaque_piece_percent": 41, "daylight_through_a_10_nm_film_percent": 20, "absorption_of_a_small_sphere_in_water_um2_per_um3": {"400 to 700 nm": 12, "700 to 1350 nm": 5.2}, "mean_interband_ε2_from_800_to_2500_nm": 36}, "ground_state": {"method": "r²SCAN", "program": "dft", "energy_above_hull_meV_per_atom": 137, "magnetic_order": "none"}, "notes_on_the_results": {"notes": ["The mean ε₁ first rises through zero at 1.54 eV, but with an ε₂ of 23 that is too damped to count as a plasmon. The lowest zero that is sharp, or has little loss, is the plasmon at 12.95 eV.", "Up to 8 eV, the mean ε₂ of the transitions between bands has a local peak of 8.0 at 6.2 eV. It is already over 1 at 0.3 eV, the lowest energy that is looked at, so no onset is given. A clear window, in which it stays under 1 just above the plasmon, is looked for only where the plasmon lies under 5 eV.", "The absorption of a small sphere of it in water has no strong, clear peak between 0.5 and 5 eV, but rises to 80 μm² per μm³ by 5 eV. The sphere's plasmon needs ε₁ near −3.5 and a small ε₂."]}, "run_times": {"this_property": ["r²SCAN single point with independent-particle optics (5 atoms, 864 k-points, 44 empty bands): 3.0 min on 4 vCPUs (Intel Xeon Platinum 8488C)."]}}